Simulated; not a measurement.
{"formula": "CsTaNiS3", "space_group": "P2_1/m", "property": "optical response and colour of a metal", "method": {"name": "r²SCAN", "program": "dft", "known_error": "In our tests on 21 metals, its reflectance near 633 nm missed the measured one by 4 percentage points in the median, but by 19 to 28 in copper, TiN and AuAl₂, and in an earlier test by 38 in VN."}, "notes": ["The spectrum is that of independent particles, without local fields or spin–orbit coupling. The free electrons' damping isn't calculated, but taken as 0.1 eV. The transitions between bands are smeared by 0.1 eV, and their lifetimes, which would smooth peaks and dips, are left out.", "A reflectance is a flat surface's at normal incidence, and the colour is that of its mirror reflection in daylight. They and ε are means over polarisations. The film is free-standing and has that mean ε, and the sunlight is AM1.5G. The sphere is far smaller than the wavelength, and a value for a range is a mean over photon energy. The dip is the lowest clear local minimum from 390 to 750 nm, and its place is only rough."], "caution": "The crystal's structure or ground state is in some doubt; see the notes after the results.", "structure": {"cell": {"a": 8.907, "b": 3.589, "c": 9.533, "beta": 116.98}, "sites": [["Cs", "2e", 0.0176, 0.25, 0.2652], ["Ni", "2e", 0.522, 0.25, 0.6126], ["Ta", "2e", 0.4709, 0.25, 0.1729], ["S", "2e", 0.3485, 0.25, 0.8672], ["S", "2e", 0.6511, 0.25, 0.447], ["S", "2e", 0.732, 0.25, 0.8565]], "relaxed_in": "r²SCAN", "starting_structure": "a guess, made by putting other elements into another crystal's structure, and relaxing or resizing it with learned potentials"}, "values": {"unscreened_plasma_energy_of_free_electrons_eV": null, "polarisation_of_plasmon_and_onset": "none, as they are those of the mean ε", "lowest_plasmon_eV": null, "interband_onset_eV": null, "reflectance_percent": {"450 nm": 25, "550 nm": 29, "633 nm": 27, "650 nm": 28}, "permittivity_at_633_nm": {"ε1": 7.4, "ε2": 4.9}, "dip_in_reflectance": {"wavelength_nm": 440, "reflectance_percent": 25}, "interband_ε2": {"0.5 eV": 14, "0.75 eV": 4.3, "1 eV": 3.7, "1.25 eV": 3.2, "1.5 eV": 3.0, "2 eV": 4.7, "3 eV": 5.7, "5 eV": 5.0}, "colour_CIELAB": {"L*": 60, "a*": -4, "b*": 3, "C*": 5}, "sunlight_absorbed_by_an_opaque_piece_percent": 72, "daylight_through_a_10_nm_film_percent": 55, "width_of_hyperbolic_range_eV": 0.26, "absorption_of_a_small_sphere_in_water_um2_per_um3": {"400 to 700 nm": 9.0, "700 to 1350 nm": 3.6}, "mean_interband_ε2_from_800_to_2500_nm": 4.2}, "ground_state": {"method": "r²SCAN", "program": "dft", "energy_above_hull_meV_per_atom": 15, "magnetic_order": "none"}, "notes_on_the_results": {"notes": ["In this method it is a semimetal, whose few free carriers depend on how the Fermi level is smeared. Their plasma energy comes out about 0.3 eV (0.5 along b, 0.3 along c and 0.1 perpendicular to the bc plane), which is too rough to count as a value, and the plasmon gets none either.", "Up to 8 eV, the mean ε₂ of the transitions between bands has local peaks of 6.4 at 2.4 eV, 7.9 at 3.2 eV and 6.8 at 6.1 eV. It is already over 1 at 0.3 eV, the lowest energy that is looked at, so no onset is given.", "At 633 nm, by axis, ε is 6.3 + 6.2i along b, 6.8 + 1.5i at 7° from a and 9.1 + 7.0i nearly perpendicular to the ab plane. Depending on the polarisation, the reflectance runs from 20 to 32%, a contrast of 12 points.", "Between 0.5 and 5 eV, a small sphere of it in water absorbs with its most prominent peak at 3.57 eV, where its cross-section for each volume is 30 μm² per μm³ and ε is 0.48 + 5.7i for the polarisation that absorbs most. The sphere's plasmon needs ε₁ near −3.5 and a small ε₂.", "From 0.51 eV to 0.77 eV the crystal is hyperbolic: ε₁ is negative for one polarisation and positive for another, and in both larger in size than ε₂. The loss matters least at 0.64 eV, where ε is −15 + 7.0i along b and 6.6 + 0.22i perpendicular to the bc plane. Its lower end is set by the negative ε₁, and just beyond it ε is −34 + 36i along b. Its upper end is set by the negative ε₁, and just beyond it ε is −2.9 + 3.1i along b.", "The remaining notes are on the crystal's structure and ground state.", "The ground state's bands, in r²SCAN, touch or overlap only slightly, and that functional can close a real gap."]}, "run_times": {"this_property": ["r²SCAN single point with independent-particle optics (12 atoms, 240 k-points, 120-point k-mesh for the optics, 155 bands, k·p interpolation between the k-points): 36 s on 16 vCPUs (Intel Xeon)."]}}